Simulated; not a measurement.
{"material": "amorphous SiO₂/largely crystalline HfO₂ with an oxide layer of 50% Bi and 50% Rb", "family": "dipole layers between amorphous silica and largely crystalline hafnia", "design": {"dopant": "Rb", "codopant": "Bi", "share": 50}, "added_cations_1e14_per_cm2": {"Bi": 3.63, "Rb": 3.63}, "method": "Learned potentials made this structure. NEP89 quenched the two films, and PET-MAD relaxed them, and then, with every mass set to 25 u, melted the middle of the stack at 5000 K, held it at 3200 K for 4.5 ps, cooled it to 1400 K in 9 ps and then to 100 K, and relaxed it. r²SCAN at 500 eV (PAW, Γ point, dipole correction) then relaxed it for up to 12 steps, towards 0.12 eV/Å. Atoms tagged 0 stayed where the potentials put them, and those tagged 2 moved as one body. The undoped stacks' and crystalline oxides' values were calculated beforehand in the DFT code, with the same PAW files. A threshold shift is the vacuum step of a blank, which is the same stack with a layer of HfO₂, less this stack's.", "check_against_measurements": "This method missed its check: for six elements, differences between mean shifts were 0.32 V off, where 0.25 was allowed and predicting no change gives 0.44. That supports a large change's direction, and not its size. The other quantities are unchecked. No measured shift was compared for Bi. No measured shift was compared for Rb.", "limits": "There is no silicon channel, gate metal or fixed charge, and the layer was put at the interface by hand. The potentials have no explicit long-range electrostatics. PET-MAD's energies favour large dipoles more than r²SCAN's do, so it probably exaggerates differences between layers. The slab's free faces can set its gap. The melt's height is fixed by an assumed volume for each oxide, which the added thickness mostly repeats.", "note": "This is one small glass. Its step scatters from glass to glass by 0.6 to 1.2 V, depending on the layer, so only the mean of many is a prediction. A state's shares are as the DFT code divides it among the atoms, and another division would give other shares.", "zero_of_the_shifts": "The blank only adds HfO₂ to HfO₂, which should shift nothing, yet its vacuum step lies 0.26 ± 0.05 V from that of the stack with no layer, for an unknown cause. So the zero of these shifts is unsure by about that much, and those from the blank were mostly more negative than the measured ones.", "threshold_shift_of_all_cells_V": {"mean": -1.422, "standard_error": 0.084, "cells": 125, "mean_from_the_stack_with_no_layer": -1.171}, "r2SCAN": {"vacuum_step_hafnia_less_silica_eV": 0.022, "slab_gap_eV": 3.894, "highest_filled_state_shares": {"O": 0.87, "Si": 0.0, "Hf": 0.05, "Rb": 0.0, "Bi": 0.08}, "lowest_empty_state_shares": {"O": 0.62, "Si": 0.21, "Hf": 0.01, "Rb": 0.04, "Bi": 0.13}, "threshold_shift_V": -1.542, "largest_force_left_eV_per_angstrom": 0.094, "dopants": {"Bi": {"effective_coordination_number": 3.67, "oxygen_bond_angstrom": 2.177, "share_of_its_oxygens_on_Si": 0.33, "share_of_its_oxygens_on_Hf": 0.6}, "Rb": {"effective_coordination_number": 5.2, "oxygen_bond_angstrom": 2.906, "share_of_its_oxygens_on_Si": 0.68, "share_of_its_oxygens_on_Hf": 0.41}}, "Si_O_Si_bridges": 43, "oxygens_on_one_Si": 10, "O_O_bonds": 0}, "structure_from_the_learned_potentials": {"cell_angstrom": [10.5, 10.5, 30.0], "elements": "O Si O Si O O O Si O O Si Si O O Si Si O Si O Si O O O O O O Si O O Si Si O Si O O O O O O O O O Si O Si Si Si Si O O O O O O O O Si Si O O O O Si Si O O Si O O O O Si O O Hf O Hf O O O O O O O Hf Hf O Hf O O O O O O O O O O O Hf O Hf O O O Hf Hf O Hf O Hf O O O O Hf O O O O O Hf Hf Hf O Hf O Hf O O O O O Hf Hf O Hf Hf Hf O Hf O Hf O O O Rb O Rb O O Rb Bi O Bi Bi Rb O Bi O", "tags": "1001101011100111000101100011100111001000000110010111100010001011001111101211211111111112221221112222222121112221222121212221111122212112222111221111111111111111", "positions_angstrom": [[5.698, 0.825, 11.535], [8.084, 5.656, 6.811], [2.458, 1.23, 8.008], [2.483, 1.703, 13.79], [4.272, 6.293, 10.149], [4.621, 7.228, 5.716], [2.292, 2.685, 10.119], [8.967, 0.831, 7.396], [2.875, 7.232, 15.573], [3.77, 9.585, 10.837], [2.747, 3.363, 11.503], [7.81, 8.662, 7.013], [7.625, 8.585, 8.646], [8.389, 7.208, 10.653], [3.189, 6.274, 11.335], [5.324, 9.997, 10.607], [8.011, 5.58, 8.44], [2.859, 3.557, 5.978], [8.404, 7.239, 6.484], [5.358, 6.612, 13.583], [5.014, 1.647, 7.454], [6.551, 5.886, 12.652], [8.573, 4.451, 13.635], [6.356, 9.006, 6.381], [0.539, 3.223, 8.176], [4.599, 8.04, 8.18], [5.718, 2.441, 11.274], [8.634, 4.847, 10.961], [2.262, 8.861, 12.985], [5.016, 5.669, 6.13], [3.93, 6.607, 8.606], [6.506, 8.959, 11.015], [1.251, 7.389, 9.428], [2.343, 4.906, 11.358], [9.648, 1.973, 6.447], [4.716, 5.544, 7.708], [1.096, 0.072, 11.097], [10.43, 6.488, 9.164], [6.643, 5.344, 6.046], [5.637, 10.237, 8.97], [2.336, 6.854, 8.364], [2.965, 3.714, 7.59], [6.07, 1.26, 8.601], [6.884, 3.24, 12.077], [2.503, 9.988, 11.856], [10.417, 3.417, 6.657], [4.815, 8.59, 6.65], [9.827, 9.866, 17.163], [9.85, 0.458, 8.69], [0.899, 9.4, 17.166], [9.137, 9.647, 10.683], [1.913, 2.905, 12.795], [1.939, 7.264, 10.92], [3.967, 4.629, 5.384], [7.546, 1.38, 7.954], [0.984, 8.976, 9.255], [7.892, 8.662, 10.229], [3.644, 0.997, 6.865], [3.87, 9.921, 6.435], [9.304, 4.615, 6.426], [4.344, 3.178, 11.698], [1.226, 3.705, 5.675], [8.913, 5.969, 9.756], [7.656, 4.702, 12.329], [8.76, 9.914, 6.608], [3.258, 1.998, 5.619], [0.026, 10.097, 9.908], [5.051, 8.53, 16.882], [5.977, 2.465, 9.685], [3.931, 6.353, 12.751], [1.177, 0.929, 14.363], [2.073, 2.758, 8.542], [1.454, 6.524, 18.954], [3.2, 9.071, 22.795], [8.382, 3.456, 18.964], [8.358, 7.361, 20.885], [1.448, 7.957, 23.08], [1.532, 5.127, 20.991], [1.644, 7.871, 21.013], [8.162, 3.713, 16.938], [10.19, 8.22, 19.38], [9.678, 4.959, 19.45], [5.05, 2.451, 20.986], [4.651, 5.186, 20.524], [3.137, 1.003, 20.367], [3.053, 6.428, 20.473], [1.314, 10.403, 20.212], [10.198, 0.044, 24.183], [8.447, 4.141, 24.609], [4.946, 4.141, 24.616], [3.591, 7.475, 18.7], [8.45, 1.336, 24.558], [1.45, 9.395, 24.607], [4.88, 7.752, 20.917], [4.577, 4.876, 17.698], [5.328, 8.237, 13.782], [10.197, 9.071, 22.794], [8.446, 9.393, 24.609], [4.947, 6.584, 24.559], [3.199, 5.291, 24.185], [10.195, 1.294, 22.598], [3.2, 0.04, 24.186], [1.445, 6.585, 24.552], [8.412, 2.418, 20.836], [1.444, 1.337, 24.556], [10.103, 0.994, 20.404], [10.426, 6.527, 20.442], [10.186, 2.4, 18.851], [6.698, 0.042, 24.185], [3.2, 3.821, 22.794], [8.446, 2.706, 23.083], [6.673, 10.158, 18.841], [6.694, 3.822, 22.796], [3.2, 1.294, 22.603], [4.948, 9.392, 24.612], [4.355, 6.671, 16.798], [6.692, 6.545, 22.603], [8.378, 10.294, 20.812], [6.695, 9.073, 22.793], [1.392, 2.355, 20.912], [10.197, 6.544, 22.599], [8.446, 7.957, 23.083], [6.696, 5.29, 24.187], [1.662, 8.7, 18.924], [6.614, 7.575, 18.955], [8.268, 8.869, 19.262], [6.951, 4.74, 19.585], [4.998, 9.013, 19.074], [1.45, 4.143, 24.609], [3.199, 6.544, 22.602], [4.951, 1.335, 24.561], [6.585, 2.32, 18.824], [8.449, 6.582, 24.553], [5.066, 3.654, 19.258], [6.473, 6.393, 20.538], [10.199, 3.819, 22.794], [4.948, 7.954, 23.084], [1.449, 2.706, 23.082], [10.199, 5.291, 24.182], [8.706, 8.71, 17.15], [6.655, 1.012, 20.463], [4.907, 10.436, 20.646], [4.947, 2.704, 23.086], [6.696, 1.296, 22.601], [9.635, 0.542, 16.048], [9.497, 0.041, 18.625], [6.935, 10.001, 15.634], [5.349, 5.957, 15.061], [5.659, 3.26, 15.636], [3.174, 0.738, 12.656], [3.36, 2.487, 19.013], [9.527, 1.713, 12.955], [0.95, 1.707, 16.317], [3.378, 2.12, 15.01], [1.334, 3.833, 19.271], [3.557, 9.053, 14.816], [1.023, 6.416, 13.682], [0.222, 3.509, 15.448], [9.239, 4.884, 15.709], [3.271, 10.065, 18.776]]}, "structure_after_r2SCAN": {"cell_angstrom": [10.5, 10.5, 30.0], "elements": "O Si O Si O O O Si O O Si Si O O Si Si O Si O Si O O O O O O Si O O Si Si O Si O O O O O O O O O Si O Si Si Si Si O O O O O O O O Si Si O O O O Si Si O O Si O O O O Si O O Hf O Hf O O O O O O O Hf Hf O Hf O O O O O O O O O O O Hf O Hf O O O Hf Hf O Hf O Hf O O O O Hf O O O O O Hf Hf Hf O Hf O Hf O O O O O Hf Hf O Hf Hf Hf O Hf O Hf O O O Rb O Rb O O Rb Bi O Bi Bi Rb O Bi O", "tags": "1001101011100111000101100011100111001000000110010111100010001011001111101211211111111112221221112222222121112221222121212221111122212112222111221111111111111111", "positions_angstrom": [[5.698, 0.84, 11.52], [8.084, 5.656, 6.811], [2.458, 1.23, 8.008], [2.288, 1.563, 13.752], [4.23, 6.257, 10.138], [4.621, 7.228, 5.716], [2.304, 2.666, 10.112], [8.967, 0.831, 7.396], [2.72, 6.922, 15.235], [3.761, 9.612, 10.773], [2.708, 3.333, 11.529], [7.81, 8.662, 7.013], [7.625, 8.585, 8.646], [8.411, 7.212, 10.646], [3.132, 6.223, 11.325], [5.321, 10.0, 10.608], [8.011, 5.58, 8.44], [2.859, 3.557, 5.978], [8.404, 7.239, 6.484], [5.356, 6.619, 13.466], [5.014, 1.647, 7.454], [6.556, 5.915, 12.526], [8.587, 4.496, 13.557], [6.356, 9.006, 6.381], [0.539, 3.223, 8.176], [4.599, 8.04, 8.18], [5.689, 2.455, 11.25], [8.638, 4.832, 10.912], [2.146, 8.837, 12.803], [5.016, 5.669, 6.13], [3.93, 6.607, 8.606], [6.514, 8.97, 11.007], [1.247, 7.388, 9.42], [2.284, 4.861, 11.327], [9.648, 1.973, 6.447], [4.716, 5.544, 7.708], [1.098, 0.153, 11.014], [10.43, 6.488, 9.164], [6.643, 5.344, 6.046], [5.637, 10.237, 8.97], [2.336, 6.854, 8.364], [2.965, 3.714, 7.59], [6.07, 1.26, 8.601], [6.854, 3.26, 12.043], [2.472, 10.002, 11.78], [10.417, 3.417, 6.657], [4.815, 8.59, 6.65], [9.253, 9.346, 16.636], [9.85, 0.458, 8.69], [0.3, 8.792, 16.65], [9.144, 9.644, 10.671], [1.904, 2.892, 12.837], [1.897, 7.211, 10.896], [3.967, 4.629, 5.384], [7.546, 1.38, 7.954], [0.984, 8.976, 9.255], [7.899, 8.662, 10.229], [3.644, 0.997, 6.865], [3.87, 9.921, 6.435], [9.304, 4.615, 6.426], [4.319, 3.172, 11.708], [1.226, 3.705, 5.675], [8.923, 5.969, 9.748], [7.653, 4.718, 12.274], [8.76, 9.914, 6.608], [3.258, 1.998, 5.619], [0.031, 10.109, 9.898], [4.6, 8.324, 16.588], [5.952, 2.48, 9.662], [3.928, 6.283, 12.691], [0.908, 0.77, 14.054], [2.073, 2.758, 8.542], [0.881, 5.996, 18.458], [2.582, 8.554, 22.3], [7.789, 2.939, 18.484], [7.73, 6.826, 20.34], [0.83, 7.44, 22.586], [0.886, 4.61, 20.504], [1.014, 7.351, 20.509], [7.635, 3.275, 16.467], [9.585, 7.665, 18.84], [9.082, 4.493, 18.814], [4.477, 1.968, 20.473], [4.02, 4.669, 19.958], [2.509, 0.518, 19.903], [2.44, 5.908, 20.0], [0.694, 9.881, 19.728], [9.581, -0.473, 23.688], [7.829, 3.625, 24.114], [4.328, 3.624, 24.122], [3.009, 7.016, 18.251], [7.832, 0.819, 24.063], [0.833, 8.879, 24.112], [4.278, 7.231, 20.452], [4.151, 4.421, 17.184], [5.256, 8.228, 13.664], [9.58, 8.554, 22.299], [7.829, 8.876, 24.114], [4.33, 6.067, 24.065], [2.582, 4.774, 23.69], [9.577, 0.777, 22.104], [2.582, -0.476, 23.691], [0.827, 6.068, 24.057], [7.792, 1.891, 20.35], [0.826, 0.82, 24.061], [9.495, 0.455, 19.929], [9.803, 5.999, 19.939], [9.587, 1.89, 18.405], [6.081, -0.475, 23.691], [2.583, 3.305, 22.3], [7.829, 2.189, 22.588], [6.083, 9.635, 18.474], [6.076, 3.306, 22.301], [2.582, 0.778, 22.108], [4.331, 8.875, 24.118], [4.126, 6.32, 16.513], [6.075, 6.028, 22.109], [7.816, 9.752, 20.311], [6.078, 8.556, 22.298], [0.803, 1.842, 20.42], [9.58, 6.027, 22.104], [7.829, 7.44, 22.588], [6.079, 4.774, 23.692], [1.061, 8.169, 18.438], [5.934, 6.996, 18.402], [7.666, 8.328, 18.731], [6.368, 4.178, 19.18], [4.368, 8.565, 18.712], [0.833, 3.626, 24.114], [2.582, 6.028, 22.107], [4.334, 0.818, 24.067], [6.015, 1.773, 18.285], [7.832, 6.066, 24.058], [4.492, 3.126, 18.716], [5.846, 5.86, 20.046], [9.581, 3.303, 22.299], [4.33, 7.438, 22.59], [0.832, 2.189, 22.587], [9.581, 4.774, 23.688], [8.071, 8.251, 16.609], [6.071, 0.523, 20.014], [4.282, 9.968, 20.228], [4.329, 2.187, 22.591], [6.079, 0.78, 22.107], [9.203, 0.064, 15.549], [8.911, -0.485, 18.104], [6.33, 10.459, 15.89], [5.353, 5.89, 14.905], [5.294, 3.21, 14.883], [3.133, 0.734, 12.605], [2.761, 1.996, 18.532], [9.155, 1.508, 12.91], [0.539, 1.171, 16.099], [3.066, 1.77, 15.103], [0.762, 3.328, 18.778], [3.43, 8.85, 14.746], [0.458, 6.845, 13.57], [-0.102, 3.083, 15.485], [9.022, 4.57, 15.734], [2.649, 9.592, 18.322]]}, "run_times": ["melt and quench of 2 cells with the learned potential PET-MAD, 64 runs (160 atoms): 1,852 to 6,949 s each on 4 vCPUs (AMD EPYC, Intel Xeon).", "r²SCAN relaxation, 125 runs (160 atoms): 99 to 931 s each on 16 vCPUs (AMD EPYC, Intel Xeon).", "HSE06 single point, 3 runs (160 atoms): 389 to 431 s each on 16 vCPUs (AMD EPYC)."]}